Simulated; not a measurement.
{"formula": "AgPO3", "space_group": "P2_1/c", "property": "spin–orbit splittings at the band edges", "method": {"name": "r²SCAN with spin–orbit coupling", "program": "dft", "known_error": "In our tests on 11 semiconductors with no atom heavier than tellurium, r²SCAN's split-off energies were typically 5% under the measured ones (in Carrier and Wei, arXiv:cond-mat/0403409), while its gaps are usually too narrow, and its spin splittings have had only one test against measurement (Sakano et al., arXiv:1205.3005)."}, "notes": ["The bands, and so the gap, were made self-consistent with spin–orbit coupling, with no atom moved.", "The crystal has an inversion, which with time reversal keeps every level twofold, so no band's spins are split.", "Coordinates of k are in the reciprocal axes of the conventional cell.", "The remaining notes are on the crystal's structure and ground state.", "A crystal with this formula and space group has been made, but this one began from another, predicted structure, and needn't have the same arrangement of atoms.", "r²SCAN puts Cu's and Ag's filled d levels too high, so such a compound's gap is typically 0.8 to 1.5 eV too narrow, and can close."], "caution": "The crystal's structure or ground state is in some doubt; see the notes after the results.", "structure": {"cell": {"a": 5.825, "b": 4.278, "c": 11.272, "beta": 109.72}, "sites": [["Ag", "4e", 0.1685, 0.139, 0.4222], ["P", "4e", 0.3563, 0.6277, 0.6709], ["O", "4e", 0.1174, 0.4928, 0.6679], ["O", "4e", 0.4335, 0.6309, 0.2868], ["O", "4e", 0.3842, 0.7256, 0.0565]], "relaxed_in": "r²SCAN", "starting_structure": "a calculated one from the Alexandria database"}, "values": {"r²SCAN_gap_without_the_coupling_eV": 2.56, "r²SCAN_gap_with_the_coupling_eV": 2.52, "valence_top_at": "zone-boundary point k = (0.5, 0, 0)", "conduction_bottom_at": "Γ", "valence_spin_splitting_meV": 0, "valence_spin_splitting_coefficient_α_eV_Å": 0, "conduction_spin_splitting_meV": 0, "conduction_spin_splitting_coefficient_α_eV_Å": 0}, "ground_state": {"method": "r²SCAN", "program": "dft", "energy_above_hull_meV_per_atom": 14, "magnetic_order": "none"}, "notes_on_the_results": {"notes": ["Without the coupling, neither edge is a threefold level that lies clear of the other bands, so no split-off energy is given.", "The remaining notes are on the crystal's structure and ground state.", "The crystal's relaxation moved far from the starting structure.", "The crystal lies 14 meV per atom above another structure of this formula, a measured one (COD 2229539) in space group P2_1/c too but with its atoms arranged differently."]}, "run_times": {"this_property": ["r²SCAN+SOC single point with band energies (20 atoms, 36 k-points, with a search for the band edges over many further k-points): 19 s on 16 vCPUs (AMD EPYC)."]}}